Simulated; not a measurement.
{"material": "amorphous Hf₈₁Al₁₂Si₇ oxynitride with 9% N", "family": "amorphous high-κ oxides", "design": {"base": "Hf", "second": "Al", "second_percent": 12, "third": "Si", "third_percent": 7, "fourth": null, "fourth_percent": 0, "nitrogen": 9}, "nominal_atomic_percent": {"Al": 4.2, "Hf": 28.36, "N": 5.85, "O": 59.14, "Si": 2.45}, "method": "One cell of this glass, which learned potentials quenched from the melt and DFT then relaxed. One cell's values scatter about the glass's. Springs kept the hot anions from pairing. So fast a quench leaves more disorder than a real glass has, and the composition may really crystallise or unmix. VASP then calculated the cells in r²SCAN+rVV10 at one k-point, without spin. A cell counts as relaxed if no force is over 0.15 eV/Å. A learned potential proposes how the ions follow a strain or a field, and directions in which it slides are pinned. That can leave one cell's modulus a fifth too high. The moduli are Voigt's averages, an upper bound. Neighbours are counted within 1.32 times the cation's usual distance to its three nearest anions, and their means are over the cations. The mean bond length averages each kind of bond's median. The formation energy is from the elements' crystals and molecules, whose runs had their own cutoff and k-meshes, with no correction. The electrons' responses are plain r²SCAN's. The spectrum is of independent electrons on a finer mesh, with the empty bands raised by HSE06's shift. Tauc's line is fitted where α is 30,000 to 200,000 per cm, and no gap is given where it ends well below the cells' lowest transitions. The index is at 633 nm, from ε∞ in a finite field, with that spectrum's dispersion.", "check_against_measurements": {"summary": "Against measurements on dense films and bulk glasses of oxides and oxynitrides, this method's mean error, and its root-mean-square error in a change, were: density 1% low and 5% (45 cases); Young's modulus 18% low and 21% (29 cases); index 1% high and 3% (34 cases); dielectric constant κ 3% low and 37% (76 cases); Tauc gap 13% low and 23% (31 cases, and 1 with no value). Over amorphous materials of all sorts, they were 1% high and 2% for 50 bond lengths, and 1% high and 13% for 53 coordination numbers. No formation energy or thermal conductivity was compared.", "properties": {"density": {"bar": "met", "least_change_taken_as_resolved": "12%"}, "Young's modulus": {"bar": "missed, with an error in a change of 21% (23% among films), against a bar of 11% and 64% for predicting no change", "least_change_taken_as_resolved": "26%"}, "refractive index": {"bar": "missed, with an error in a change of 4.1% among films, against a bar of 3.5% and 19% for predicting no change", "least_change_taken_as_resolved": "7%"}, "dielectric constant κ": {"bar": "missed, with an error in a change of 37% (45% among films), against a bar of 15% and 90% for predicting no change", "least_change_taken_as_resolved": "57%"}, "Tauc gap": {"bar": "missed, with an error in a change of 23%, against a bar of 9% and 39% for predicting no change", "least_change_taken_as_resolved": "26%"}, "mean bond length": {"bar": "missed, with an error in a change of 2.7% among films, against a bar of 2% and 22% for predicting no change", "least_change_taken_as_resolved": "4%"}, "mean coordination number": {"bar": "missed, with an error in a change of 13% (15% among films), against a bar of 10% and 69% for predicting no change", "least_change_taken_as_resolved": "17%"}}}, "atoms_in_the_cell": {"Al": 4, "Hf": 28, "N": 6, "O": 59, "Si": 3}, "density_g_per_cm3": 8.171, "youngs_modulus_gpa": 122.059, "mean_coordination": 5.629, "mean_bond_length_angstrom": 2.043, "formation_energy_ev_per_atom": -3.388, "static_dielectric_constant": 15.115, "refractive_index": 2.049, "tauc_gap_ev": 4.597, "bulk_modulus_gpa": 118.39, "shear_modulus_gpa": 45.95, "electronic_dielectric_constant": 4.064, "hse06_gap_between_levels_at_gamma_ev": 4.668, "failures": [], "structure_from_the_learned_potential": {"cubic_cell_side_angstrom": 10.864, "positions_angstrom": {"Al": [[3.139, 8.218, 5.442], [2.354, 8.301, 3.016], [1.012, 7.371, 0.412], [3.422, 2.302, 1.577]], "Hf": [[9.993, 2.637, 8.967], [7.317, 8.338, 7.074], [8.313, 4.725, 0.111], [10.459, 8.098, 5.231], [2.387, 1.723, 9.306], [4.416, 10.371, 7.684], [4.549, 2.499, 6.581], [5.551, 5.977, 5.831], [1.862, 8.625, 8.549], [5.937, 8.242, 3.238], [1.334, 1.496, 6.084], [5.763, 3.877, 2.974], [5.516, 7.16, 10.37], [10.737, 2.148, 1.342], [10.818, 6.115, 8.029], [5.912, 0.927, 4.134], [9.805, 0.707, 4.202], [7.763, 5.251, 8.066], [3.667, 9.953, 0.213], [1.859, 4.846, 2.104], [8.938, 7.9, 10.391], [10.666, 4.359, 4.468], [7.907, 2.986, 5.76], [9.171, 9.404, 2.151], [2.478, 5.029, 6.273], [8.319, 5.906, 3.019], [7.036, 0.471, 1.011], [9.784, 10.244, 7.726]], "N": [[7.481, 6.455, 10.007], [2.059, 5.995, 8.229], [10.58, 2.42, 4.977], [3.254, 8.92, 7.055], [5.76, 2.948, 4.782], [9.121, 0.649, 2.088]], "O": [[7.088, 4.799, 6.23], [6.238, 7.881, 5.329], [3.585, 6.499, 5.497], [2.179, 0.099, 4.8], [9.275, 2.936, 0.115], [6.866, 1.295, 10.107], [5.398, 7.529, 1.437], [7.92, 9.393, 0.523], [10.851, 7.351, 9.705], [6.952, 3.788, 9.446], [3.013, 10.503, 9.248], [8.576, 4.186, 4.175], [2.709, 3.654, 9.513], [0.801, 2.31, 7.914], [6.189, 6.684, 7.672], [9.223, 6.135, 1.205], [4.746, 2.031, 8.731], [3.001, 1.158, 7.334], [1.775, 4.941, 4.094], [10.783, 4.109, 2.38], [4.87, 8.885, 9.715], [6.655, 10.123, 3.225], [6.32, 9.89, 7.547], [2.67, 3.068, 5.749], [0.405, 5.068, 6.321], [4.151, 5.808, 10.067], [0.812, 0.952, 2.795], [6.184, 1.952, 2.249], [6.176, 5.829, 3.749], [2.441, 9.875, 2.189], [9.921, 6.439, 4.231], [8.883, 9.109, 6.084], [5.342, 10.396, 1.075], [8.602, 8.888, 8.718], [1.81, 2.949, 1.401], [9.062, 1.039, 8.426], [0.562, 10.083, 8.708], [10.696, 0.05, 6.047], [4.421, 4.527, 6.894], [3.957, 8.469, 3.832], [0.416, 7.949, 7.087], [1.561, 8.176, 4.597], [3.963, 3.967, 2.093], [6.646, 2.286, 7.333], [7.892, 1.128, 4.828], [10.236, 9.546, 3.837], [1.645, 5.592, 0.074], [10.469, 8.475, 1.008], [7.971, 7.879, 2.971], [1.748, 6.999, 2.059], [8.984, 3.573, 7.345], [9.676, 4.861, 9.277], [7.245, 4.529, 1.772], [4.928, 0.539, 5.814], [8.946, 6.634, 7.258], [3.372, 1.191, 0.238], [0.546, 1.681, 10.361], [3.605, 1.25, 2.988], [2.302, 8.381, 10.585]], "Si": [[2.264, 0.329, 3.229], [6.349, 2.315, 8.967], [2.676, 5.268, 9.644]]}}, "structure_relaxed_by_dft": {"cubic_cell_side_angstrom": 10.811, "positions_angstrom": {"Al": [[3.146, 8.247, 5.423], [2.287, 8.246, 3.022], [1.019, 7.32, 0.422], [3.469, 2.245, 1.592]], "Hf": [[9.947, 2.656, 8.934], [7.266, 8.337, 6.955], [8.266, 4.685, 0.115], [10.395, 8.0, 5.238], [2.366, 1.669, 9.287], [4.439, 10.341, 7.726], [4.532, 2.487, 6.559], [5.513, 6.027, 5.765], [1.811, 8.671, 8.54], [5.82, 8.438, 2.908], [1.316, 1.512, 6.094], [5.726, 3.829, 2.962], [5.519, 7.136, 10.13], [10.685, 2.115, 1.334], [10.765, 6.09, 7.968], [5.915, 0.905, 4.168], [9.745, 0.715, 4.221], [7.717, 5.251, 8.019], [3.651, 9.862, 0.272], [1.898, 4.766, 2.042], [8.915, 7.844, 10.361], [10.595, 4.389, 4.368], [7.908, 3.006, 5.739], [9.113, 9.336, 2.198], [2.461, 5.002, 6.161], [8.157, 5.907, 2.998], [7.002, 0.394, 1.122], [9.696, 10.212, 7.702]], "N": [[7.466, 6.395, 9.913], [2.021, 5.836, 8.135], [10.462, 2.468, 4.993], [3.262, 8.875, 7.08], [5.756, 2.883, 4.767], [9.06, 0.648, 2.049]], "O": [[7.0, 4.785, 6.212], [6.197, 7.905, 5.242], [3.556, 6.516, 5.458], [2.153, 0.06, 4.836], [9.249, 2.915, 0.104], [6.78, 1.207, 10.138], [5.406, 7.356, 1.286], [7.862, 9.306, 0.541], [0.043, 7.347, 9.649], [6.952, 3.717, 9.413], [2.974, 10.426, 9.245], [8.505, 4.2, 4.149], [2.793, 3.572, 9.532], [0.831, 2.4, 7.894], [6.132, 6.724, 7.662], [9.111, 6.152, 1.185], [4.76, 1.896, 8.661], [2.955, 1.137, 7.325], [1.798, 4.887, 4.028], [10.748, 4.07, 2.305], [4.942, 8.994, 9.701], [6.92, 10.186, 3.18], [6.358, 9.911, 7.514], [2.66, 3.027, 5.683], [0.379, 5.246, 6.152], [4.149, 5.794, 9.9], [0.765, 0.967, 2.862], [6.045, 1.884, 2.218], [6.104, 5.722, 3.748], [2.346, 9.824, 2.197], [9.812, 6.44, 4.111], [8.862, 9.102, 6.031], [5.271, 10.013, 1.462], [8.567, 8.817, 8.676], [1.839, 2.844, 1.393], [8.979, 1.076, 8.391], [0.551, 10.172, 8.68], [10.614, 0.111, 6.043], [4.394, 4.513, 6.8], [3.93, 8.473, 3.773], [0.386, 7.991, 7.115], [1.544, 8.113, 4.617], [3.938, 3.939, 2.071], [6.648, 2.276, 7.302], [7.861, 1.137, 4.868], [10.201, 9.478, 3.852], [1.671, 5.551, 0.049], [10.43, 8.426, 1.027], [7.802, 7.86, 2.924], [1.735, 6.932, 2.055], [8.975, 3.619, 7.32], [9.648, 4.876, 9.251], [7.216, 4.437, 1.768], [4.893, 0.506, 5.816], [8.894, 6.616, 7.14], [3.494, 1.122, 0.264], [0.546, 1.642, 10.308], [3.561, 1.22, 3.022], [2.324, 8.334, 10.561]], "Si": [[2.215, 0.318, 3.264], [6.363, 2.225, 8.938], [2.682, 5.185, 9.555]]}}, "run_times": ["melt and quench on the learned potential PET-MAD-S 1.6 (with VASP's single points, to correct its pressure), 6 runs (100 atoms): 7,026 to 7,503 s each on 4 vCPUs (AMD EPYC).", "r²SCAN+rVV10 relaxation in VASP, 6 runs (100 atoms): 392 to 1,104 s each on 16 vCPUs (AMD EPYC).", "r²SCAN response to a field in VASP, 4 runs (100 atoms): 985 to 2,535 s each on 16 vCPUs (AMD EPYC, Intel Xeon).", "r²SCAN+rVV10 force constants in VASP, 4 runs (100 atoms): 583 to 669 s each on 16 vCPUs (AMD EPYC).", "r²SCAN+rVV10 elastic constants in VASP, 6 runs (100 atoms): 869 to 2,304 s each on 16 vCPUs (AMD EPYC, Intel Xeon).", "HSE06 levels in VASP, 4 runs (100 atoms): 187 to 338 s each on 16 vCPUs (AMD EPYC, Intel Xeon).", "r²SCAN optical spectrum in VASP, 4 runs (100 atoms): 596 to 770 s each on 16 vCPUs (AMD EPYC, Intel Xeon)."]}